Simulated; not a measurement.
{"formula": "KAgReCl6", "space_group": "P-31c", "property": "refractive index and optical absorption", "method": {"name": "r²SCAN+rVV10 by independent particles, moved to HSE06's gap, without excitons, local fields, phonons or spin–orbit coupling", "program": "dft", "known_error": "We have no test on magnets, and in our tests on 54 other crystals with direct gaps over 1.2 eV, it missed the refractive index measured below the gap by 3% on average."}, "notes": ["In a magnet one shift for all transitions is crude, and those within an ion's own shell, which colour many such crystals, are missing. If p, d or f levels of Re form a band edge, spin–orbit coupling mixes them, which can brighten a weak or forbidden transition, though not one that parity forbids, and can shrink the spread between polarisations.", "Spin–orbit coupling, which is left out, may change the gap and this spectrum.", "The onsets share the error of HSE06's gap. In our one test on a magnet of a 4d or 5d metal HSE06's gap was about 2 eV wider than the measured one, and in 44 magnetic insulators of 3d metals it missed by 0.7 eV on average.", "The remaining notes are on the crystal's structure and ground state.", "Without a U, the gap in r²SCAN+rVV10 of a compound with moments on an open d shell can be several times too narrow.", "With spin–orbit coupling a gap in r²SCAN+rVV10 is usually too narrow, so it needn't be nearer the real one than the gap without.", "The magnetic orders were compared without spin–orbit coupling, which is strong on Re, and can change which is lowest.", "r²SCAN+rVV10 can choose the wrong magnetic order, or give one to a crystal that really has none."], "caution": "Some of these results are doubtful; see the notes after them.", "values": {"refractive_index_at_long_wavelengths": 1.86, "electronic_permittivity": 3.46, "refractive_index_at_589_nm": 1.93, "refractive_index_at_589_nm_by_polarisation": {"across c": 1.96, "along c": 1.87}, "birefringence_at_long_wavelengths": 0.066, "birefringence_at_589_nm": 0.101, "abbe_number": 13, "onset_of_direct_absorption_at_1_per_μm_eV": 2.96, "onset_above_band_gap_eV": 0.09, "onset_of_direct_absorption_at_10_per_μm_eV": 3.14, "direct_absorption_at_589_nm_per_μm": 0, "efficiency_of_an_ideal_solar_cell_0.5_μm_thick_by_direct_absorption_percent": 4.7}, "structure": {"cell": {"a": 6.776, "c": 12.465}, "sites": [["K", "2b", 0, 0, 0], ["Ag", "2c", "1/3", "2/3", 0.25], ["Re", "2d", "2/3", "1/3", 0.25], ["Cl", "12i", 0.0418, 0.3905, 0.64]], "relaxed_in": "r²SCAN+rVV10", "starting_structure": "a calculated one from the Alexandria database"}, "ground_state": {"method": "r²SCAN+rVV10", "program": "dft", "energy_above_hull_meV_per_atom": 48, "magnetic_order": "antiferromagnetic"}, "notes_on_the_results": {"notes": ["Every transition is moved up by 1.11 eV, which makes the least direct gap 2.92 eV, as in HSE06. The band gap in HSE06 is 2.87 eV, and without phonons nothing is absorbed between the two.", "The transition across r²SCAN+rVV10's least direct gap is forbidden or nearly so: its Kane energy 2|p|²/m is under 0.01 eV. The first transition at that point whose mean Kane energy is 1 eV or more lies 2.39 eV higher.", "Some polarisation reaches 1 per μm at 2.94 eV, and at 3.06 eV all of them do, a spread of 0.12 eV. By axis, it is first reached at 2.96 eV across c and 2.94 eV along c.", "Up to 10 eV, the mean ε₂, smoothed by 0.1 eV, has 7 peaks, of which the lowest in energy and the most prominent are 1.7 at 3.3 eV, 2.6 at 5.3 eV, 3.7 at 7.3 eV and 5.0 at 8.8 eV.", "Sunlight (AM1.5G) offers 2.6 mA/cm² above the band gap of 2.87 eV, of which a film 500 nm thick on a mirror, with no reflection at its front, absorbs 2.0. With only the radiative loss of a perfect absorber with that gap, a film's efficiency would be 4.7%.", "The order of its spins splits polarisations that the given structure makes alike, so the spread of the onsets is unsure, and the birefringence may owe something to that order.", "The remaining notes are on the crystal's structure and ground state.", "The ground state's band edges weren't searched for again with spin–orbit coupling, so its gap with that may be too wide."]}, "run_times": {"this_property": ["HSE06 single point with band energies (36 atoms, 6 k-points, bands at 6 k-points, spin-polarised): 3.5 min on 32 vCPUs (Intel Xeon).", "r²SCAN+rVV10 single point with independent-particle optics (36 atoms, 54 k-points, 366 bands, k·p interpolation between the k-points, spin-polarised): 8.8 min on 16 vCPUs (Intel Xeon).", "r²SCAN+rVV10 single point with independent-particle optics (36 atoms, 54 k-points, 1 k-point for the optics, 85 empty bands, spin-polarised): 3.1 min on 16 vCPUs (Intel Xeon).", "Together these used 5.1 vCPU-hours."]}}